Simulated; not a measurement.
{"formula": "V3Pt", "space_group": "Pm-3n", "property": "surface energy and work function", "of": {"face": "(1 1 1)", "terminations": ["Pt, with 3 V at 0.69 Å beneath it as cut", "3 V, with Pt at 0.69 Å beneath it as cut"]}, "method": {"name": "r²SCAN on a slab", "program": "dft"}, "notes": ["The cut breaks 37.7 V–V (2.39 to 2.94 Å) and 30.1 V–Pt (2.68 Å) bonds per nm², for the two new faces together.", "The slab's two sides differ, so its energy and stress are their means, and any pair of numbers is in the order of the terminations.", "The slab is bare and stoichiometric. A learned potential (PET-OMat) chose its cut and starting positions, from which r²SCAN relaxed it, with its middle held.", "The values leave out spin–orbit coupling.", "The remaining notes are on the crystal's structure and ground state.", "r²SCAN can give a metal moments that are too large, or that the real one lacks, and can choose the wrong order."], "caution": "Some of these results are doubtful; see the notes after them.", "values": {"mean_surface_energy_J_per_m2": null, "work_function_eV": null}, "structure": {"cell": {"a": 4.794}, "sites": [["V", "6c", 0.25, 0, 0.5], ["Pt", "2a", 0, 0, 0]], "relaxed_in": "r²SCAN", "starting_structure": "a measured one from the Crystallography Open Database", "slab": {"atoms": 32, "thickness_A": 11.1, "surface_cell": {"a": 6.78, "b": 6.78, "gamma": 60.0}}}, "ground_state": {"method": "r²SCAN", "program": "dft", "energy_above_hull_meV_per_atom": 0, "magnetic_order": "antiferromagnetic"}, "notes_on_the_results": {"notes": ["The slab, or the cell that it's set against, may not have kept the crystal's state of spins and orbitals. So its figures are unreliable, and none is given as a value."], "on_the_method": {"known_error": "None applies, since it gives no value."}}, "run_times": {"this_property": ["The learned potential PET-OMat, first guess at the structure, which DFT may not use (8 atoms): 8 s on 4 vCPUs (Intel Xeon).", "The learned potential PET-OMat, screening and relaxations of candidate slabs, 3 runs (at most 96 atoms): from 35 s (1 face) to 76 s (8 faces) on 16 vCPUs, summing to 2.6 min.", "r²SCAN relaxation in a fixed cell, with its SCF unconverged, 4 runs (spin-polarised, cell with vacuum): from 24 min (32 atoms, 36 k-points) to 4.8 h (64 atoms, 24 k-points) on 16 vCPUs, summing to 6.8 h.", "r²SCAN relaxation in a fixed cell, 2 runs (spin-polarised, cell with vacuum): 86 min (32 atoms, 36 k-points, 5 steps) and 2.1 h (24 atoms, 64 k-points, 9 steps) on 32 vCPUs (Intel Xeon).", "r²SCAN relaxation in a fixed cell, 4 runs (spin-polarised, cell with vacuum): from 31 min (24 atoms, 48 k-points, 7 steps) to 2.8 h (48 atoms, 32 k-points, 7 steps) on 16 vCPUs, summing to 6.3 h.", "r²SCAN single point, 10 runs (spin-polarised): from 2.0 min (8 atoms, 2,016 k-points) to 2.1 h (48 atoms, 48 k-points, cell with vacuum) on 16 vCPUs (AMD EPYC), summing to 3.8 h.", "r²SCAN single point, with its SCF unconverged, 2 runs (48 atoms, 72 k-points, spin-polarised, cell with vacuum): 66 to 89 min each on 32 vCPUs (AMD EPYC).", "r²SCAN single point, out of memory (48 atoms, 72 k-points, spin-polarised, cell with vacuum): 6 s on 32 vCPUs (AMD EPYC).", "r²SCAN relaxation in a fixed cell, out of memory (64 atoms, 24 k-points, spin-polarised, cell with vacuum): 4 s on 32 vCPUs (AMD EPYC).", "Together these used 469 vCPU-hours.", "These runs were for 7 cuts of its faces together."]}}